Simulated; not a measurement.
{"formula": "K4Nb6O17", "space_group": "Pnma", "property": "the electronic and static permittivities, Born charges and optical vibrations at Γ", "method": {"name": "the dielectric response, starting from the crystal as relaxed in LDA", "program": "our DFT code", "run_in": "LDA", "as_run": ["Our DFT code calculated the response to a field and the vibrations at Γ by perturbation theory in LDA, for the relaxed crystal."], "by_quantity": ["birefringence: LDA, of the electrons alone, at long wavelengths; in size", "refractive index: LDA, of the electrons alone, at long wavelengths"], "in_general": "Perturbation theory gives the electronic permittivity and, except in most magnets, the Born charges. Where it can't take the ground state's functional, another stands in. Harmonic vibrations give the ions' part. Against measurements, r²SCAN's electronic permittivity was typically 5% off (HSE06's 2%), at worst 31% high or 66% low, and the top frequency 3%. Across 120 crystals, r²SCAN's static permittivity was typically 4% off below 20, and 21% above. Our DFT code gives the electrons' response and force constants. A repeat uses VASP. Our own scripts take slopes where runs give only forces or Berry phases, impose symmetry and sum rules, find the modes, and apply Gonze and Lee's formulas."}, "notes": ["Our DFT code calculated the response to a field and the vibrations at Γ by perturbation theory in LDA, for the relaxed crystal."], "caution": "Some of these results are doubtful; see the notes after them.", "values": {"electronic_permittivity": 4.13, "static_permittivity": 20.4, "refractive_index": 2.032, "birefringence": 0.208, "lowest_optical_vibration_at_Γ_in_cm⁻¹": 18, "highest_vibration_at_Γ_without_the_longitudinal_shift_in_cm⁻¹": 919, "highest_vibration_at_Γ_with_the_longitudinal_shift_in_cm⁻¹": 946}, "structure": {"cell": {"a": 32.23, "b": 7.763, "c": 6.388}, "sites": [["K", "4c", 0.0195, 0.25, 0.2282], ["K", "4c", 0.086, 0.25, 0.6639], ["K", "4c", 0.2167, 0.25, 0.3446], ["K", "4c", 0.28, 0.25, 0.8452], ["Nb", "4c", 0.4048, 0.25, 0.3548], ["Nb", "4c", 0.453, 0.25, 0.8101], ["Nb", "8d", 0.1255, 0.0067, 0.2323], ["Nb", "8d", 0.1759, 0.0018, 0.7899], ["O", "4c", 0.0063, 0.25, 0.6288], ["O", "4c", 0.1197, 0.25, 0.2085], ["O", "4c", 0.1714, 0.25, 0.7748], ["O", "4c", 0.3415, 0.25, 0.281], ["O", "4c", 0.3812, 0.25, 0.692], ["O", "4c", 0.4296, 0.25, 0.0995], ["O", "4c", 0.4559, 0.25, 0.5047], ["O", "8d", 0.0666, 0.5112, 0.302], ["O", "8d", 0.1088, 0.5111, 0.9076], ["O", "8d", 0.1484, 0.0047, 0.4979], ["O", "8d", 0.1803, 0.5047, 0.0918], ["O", "8d", 0.2276, 0.5272, 0.7016]], "relaxed_in": "LDA", "starting_structure": "a measured one from the Crystallography Open Database"}, "notes_on_the_results": {"notes": ["Electronic permittivity ε∞, with the ions held: 3.58 along a, 4.41 along b and 4.41 along c, with a mean of 4.13. Well below the gap and above the vibrations, the mean gives a refractive index of 2.032, and the birefringence is 0.208.", "Born charges in e, as means over directions, with their range over an element's sites: K +1.30 to +1.32, Nb +4.96 to +6.49, O −3.16 to −1.83.", "Static permittivity, with the ions free and the cell held: 9.59 along a, 29.8 along b and 21.8 along c, with a mean of 20.4. Of the 16.2 that the ions add to the mean, 1.31 comes from the vibration at 175 cm⁻¹ (kinetic energy 69% O and 29% Nb). The lowest vibration that adds 0.1 or more is at 67 cm⁻¹ (81% K and 12% O), and adds 0.45. The polar vibrations' mean frequency, weighted by what each adds and taken over inverse squares, is 133 cm⁻¹. That leaves out those under 67 cm⁻¹, which together add only 0.08.", "Optical vibrations at Γ, without the longitudinal shift, run from 18 to 919 cm⁻¹, and number 321. The lowest one's kinetic energy is 58% Nb, 26% O and 16% K, and the highest one's 84% O and 16% Nb. With the field that a long polar wave brings, the highest frequency in any direction is 946 cm⁻¹, and that vibration's kinetic energy is 92% O.", "The lowest frequency is too near zero to tell whether the crystal would distort, since for such a vibration a real one under 20 cm⁻¹ can't be told from an imaginary one."], "on_the_method": {"caveats": ["The lowest frequency is too near zero to tell whether the crystal would distort, since for such a vibration a real one under 20 cm⁻¹ can't be told from an imaginary one."]}}, "run_times": {"this_calculation": ["Our DFT code, LDA DFPT Γ-point phonons, permittivity and Born charges with their ground state (108 atoms, 18 k-points, further k-points of its own for the field's response): 80 min on 16 vCPUs (Intel Xeon)."]}}